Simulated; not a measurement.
{"formula": "Ba(IO3)2·H2O", "space_group": "C2/c", "property": "relaxed structure and formation energy", "method": {"name": "r²SCAN", "program": "our DFT code", "known_error": "On oxides and halides in our tests, it missed measured formation enthalpies by 0.07 eV per atom and volumes by 1% on average. Its competing phases and elements may have used one too. Put on one zero, their energies agreed within 0.13 meV per atom in nine of ten, but about one magnetic run in fifty ended in another state."}, "notes": ["A learned potential took the relaxation's first steps, and DFT finished it. No distortion of lower symmetry was looked for, except any that an order of spins or orbitals brings, so the crystal may be unstable against one.", "The values with spin–orbit coupling rest on a further run, with no atom moved. All the others leave it out. In our tests on six compounds, our DFT code and VASP differed by 0.01 eV per atom on average in the coupling's effect on the formation energy.", "The hull is built from a list of measured and predicted phases of these elements, in the same method. Most of those were relaxed by a learned potential and then loosely by DFT, which in a few left the potential's cell as it was.", "A label such as O1 counts that element's sites, in the structure's order.", "The formation energy is relative to bcc Ba, H₂ molecules, solid I₂ and O₂ molecules.", "The gap in r²SCAN is typically 20 to 30% too narrow, by our tests."], "values": {"formation_energy_eV_per_atom": -1.115, "energy_above_hull_meV_per_atom": 0, "cohesive_energy_eV_per_atom": 3.54, "band_gap_eV": 4.25, "gap_is_direct": false, "least_direct_gap_eV": 4.3, "density_g_per_cm3": 4.66, "volume_Å3_per_atom": 14.99, "magnetic_order": "none", "formation_energy_with_spin_orbit_eV_per_atom": -1.105, "band_gap_with_spin_orbit_eV": 4.2, "least_direct_gap_with_spin_orbit_eV": 4.26, "dimensions_of_bonding": 3, "is_polar": false, "nearest_neighbours_Å": {"H–O": 0.97, "I–O": 1.8, "Ba–O": 2.69}, "neighbours": {"Ba": "11 O at 2.69 to 3.19 Å", "H": "1 O at 0.97 Å, facing 1 O at 1.81 Å (O–H···O 165°)", "I": "3 O (1 at 1.80, 1 at 1.81 and 1 at 1.83 Å) [IO₃ trigonal pyramid]", "O1": "2 H at 0.97 Å (110° apart) and 1 Ba at 2.69 Å", "O2": "1 H at 1.81 Å (bonded to another atom), 1 I at 1.83 Å and 1 Ba at 2.86 Å", "O3": "1 I at 1.80 Å and 2 Ba at 2.72 and 3.14 Å", "O4": "1 I at 1.81 Å and 2 Ba at 2.90 and 3.19 Å"}, "lowest_mixture_of_other_formulas": [{"formula": "Ba(IO3)2", "space_group": "C2/c", "share_of_atoms": 0.75, "formation_energy_eV_per_atom": -1.139, "structure_is_from": "the Materials Project"}, {"formula": "H2O", "space_group": "Cmc2_1", "share_of_atoms": 0.25, "formation_energy_eV_per_atom": -1.045, "structure_is_from": "the Materials Project"}], "energy_above_that_mixture_meV_per_atom": 0}, "measured": ["Measured at an unlisted temperature: a = 13.169 Å, b = 7.987 Å, c = 9.048 Å and β = 131.23° (Kellersohn et al., Acta Crystallographica B, 1992; COD 2100756). The relaxed volume is 0.6% larger. In the measured cell, the relaxed fractional coordinates put every atom within 0.04 Å of its measured place.", "The measured enthalpy of formation is −1.142 eV per atom, taken here to be of the form with space group C2/c (quoted from Dean, Lange's Handbook of Chemistry, 1979).", "A measured enthalpy of formation is usually for about 298 K, and from the elements in their standard states. It includes zero-point motion and the heat that the compound and its elements take up from 0 K, which a calculated formation energy leaves out.", "Measured: density 4.657 g/cm³ (monoclinic, 291 K).", "Measured: density 4.657 g/cm³.", "Measured: formation enthalpy -316 kcal/mol for Ba(IO3)2(H2O) (298 K).", "Measured: formation enthalpy -1322 kJ/mol for BaH2I2O7 (compiled standard thermodynamic table).", "Measured: volume 14.91 Å³/atom (diffraction)."], "structure": {"cell": {"a": 13.22, "b": 8.024, "c": 9.031, "beta": 131.3}, "sites": [["Ba", "4e", 0, 0.14, 0.25], ["H", "8f", 0.033, 0.2647, 0.8625], ["I", "8f", 0.1861, 0.4641, 0.6961], ["O", "4e", 0, 0.8045, 0.25], ["O", "8f", 0.0871, 0.3444, 0.0926], ["O", "8f", 0.1467, 0.0493, 0.6335], ["O", "8f", 0.1847, 0.4076, 0.5007]], "relaxed_in": "r²SCAN", "before_relaxation": {"source": "a measured one from the Crystallography Open Database", "space_group": "C2/c", "cell": {"a": 13.169, "b": 7.987, "c": 9.048, "beta": 131.23}, "sites": [["Ba", "4e", 0, 0.1412, 0.25], ["H", "8f", 0.0321, 0.26, 0.8604], ["I", "8f", 0.1882, 0.4663, 0.6974], ["O", "4e", 0, 0.8015, 0.25], ["O", "8f", 0.0892, 0.343, 0.0969], ["O", "8f", 0.145, 0.0503, 0.6326], ["O", "8f", 0.1864, 0.4098, 0.5028]]}}, "notes_on_the_results": {"notes": ["Through its 11 O, Ba shares edges with 4 Ba and 2 I, and corners with 6 I. Through its 3 O, I shares an edge with 1 Ba, and corners with 3 Ba.", "Another structure of this formula, a measured one (COD 2100757) in space group P-1, is level with the crystal, and has nearly the same volume.", "The relaxed crystal is itself among the listed phases, one from the Materials Project, and the Materials Project or the COD lists a sample in its space group.", "No moments survive from a start with parallel spins.", "The band gap is indirect, from a point near k = (0, 0.44, 0) to the zone-boundary point k = (0.5, 0.5, 0). The least direct gap lies at a point near k = (0.42, 0.46, 0). Here k is in the reciprocal axes of the conventional cell."]}, "run_times": {"relaxation_and_ground_state": ["Our DFT code, r²SCAN single point, 2 runs (24 atoms): 18 s (24 k-points) and 21 s (3×3×3 k-mesh, spin-polarised) on 4 vCPUs (AMD EPYC).", "Our DFT code, r²SCAN single point (24 atoms, 108 k-points): 12 s on 16 vCPUs (AMD EPYC).", "Our DFT code, r²SCAN relaxation (24 atoms, 3×3×3 k-mesh, 8 steps): 13 s on 16 vCPUs (AMD EPYC).", "Our DFT code, r²SCAN single point with band energies, 2 runs (24 atoms, 3×3×3 k-mesh): 7 s (bands at 16 k-points) and 14 s (bands at 70 k-points) on 16 vCPUs (AMD EPYC).", "Our DFT code, r²SCAN single point with band energies (24 atoms, 3×3×3 k-mesh, bands at 15 k-points): 19 s on 4 vCPUs (AMD EPYC).", "Our DFT code, r²SCAN+SOC single point with band energies (24 atoms, 24 k-points, bands at 12 k-points): 17 s on 16 vCPUs (AMD EPYC).", "Together these used 21 vCPU-minutes."]}}